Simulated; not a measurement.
{"formula": "Hf2TiNiPd3As4", "space_group": "Pm", "property": "electric field gradients and quadrupole couplings", "method": {"name": "r²SCAN", "program": "our DFT code", "known_error": "In our tests on 74 crystals, 83 quadrupole couplings of various elements lay typically 10% from the measured ones, and within 25% four times in five, though small ones can be far off."}, "notes": ["The gradients are for atoms at rest. Vzz is the tensor's principal value of largest size. A coupling is the size of eQVzz/h, for the isotope's tabulated quadrupole moment Q (Stone, IAEA, INDC(NDS)-0833, 2021). A site's number counts its element's sites in the structure's order.", "Spin–orbit coupling is left out, which can move the gradients at and beside Hf. In our tests it moved some heavy elements' by next to nothing, and Bi's in Bi₂Se₃ by over half.", "The gradient at Ni is less sure than the known error says. In our repeats of gradients over 0.3 × 10²¹ V/m² that passed our other checks, our DFT code's and VASP's sizes differed by over a quarter at 17 of 48 sites of Ni and 12 of 44 of Ir, against 4% of all others."], "caution": "Some of these results are doubtful; see the notes after them.", "structure": {"cell": {"a": 6.435, "b": 3.811, "c": 7.608, "beta": 91.93}, "sites": [["Hf", "1a", 0, 0, 0], ["Hf", "1b", 0.0799, 0.5, 0.3768], ["Ti", "1a", 0.5046, 0, 0.8792], ["Ni", "1b", 0.6936, 0.5, 0.1266], ["Pd", "1a", 0.397, 0, 0.2611], ["Pd", "1a", 0.8984, 0, 0.6204], ["Pd", "1b", 0.1763, 0.5, 0.7487], ["As", "1a", 0.3283, 0, 0.5767], ["As", "1a", 0.7876, 0, 0.3005], ["As", "1b", 0.3059, 0.5, 0.0611], ["As", "1b", 0.7625, 0.5, 0.8181]], "relaxed_in": "r²SCAN", "starting_structure": "a calculated one from the Open Quantum Materials Database"}, "values": {"sites": {"Hf1": {"Vzz_1e21_V_per_m2": -7.27, "asymmetry": 0.04, "isotope": "177Hf", "quadrupole_coupling_size_MHz": 592, "highest_NQR_line_MHz": 127}, "Hf2": {"Vzz_1e21_V_per_m2": 10.7, "asymmetry": 0.98, "isotope": "177Hf", "quadrupole_coupling_size_MHz": 872, "highest_NQR_line_MHz": 167}, "Ti": {"Vzz_1e21_V_per_m2": -1.09, "asymmetry": 0.55, "isotope": "49Ti", "quadrupole_coupling_size_MHz": 6.48, "highest_NQR_line_MHz": 1.34}, "Ni": {"Vzz_1e21_V_per_m2": 1.0, "asymmetry": 0.36, "isotope": "61Ni", "quadrupole_coupling_size_MHz": 3.92, "highest_NQR_line_MHz": 2.0}, "Pd1": {"Vzz_1e21_V_per_m2": null}, "Pd2": {"Vzz_1e21_V_per_m2": null}, "Pd3": {"Vzz_1e21_V_per_m2": null}, "As1": {"Vzz_1e21_V_per_m2": 13.7, "asymmetry": 0.78, "Vzz_axis": "at 50° to its shortest bond (to Pd)", "isotope": "75As", "quadrupole_coupling_size_MHz": 103, "highest_NQR_line_MHz": 56.3}, "As2": {"Vzz_1e21_V_per_m2": 2.32, "asymmetry": 0.49, "Vzz_axis": "at 66° to its shortest bond (to Ni)", "isotope": "75As", "quadrupole_coupling_size_MHz": 17.4, "highest_NQR_line_MHz": 9.06}, "As3": {"Vzz_1e21_V_per_m2": 5.36, "asymmetry": 0.34, "Vzz_axis": "towards a neighbouring Pd", "isotope": "75As", "quadrupole_coupling_size_MHz": 40.3, "highest_NQR_line_MHz": 20.5}, "As4": {"Vzz_1e21_V_per_m2": 10.4, "asymmetry": 0.03, "Vzz_axis": "at 14° to its shortest bond (to Ni)", "isotope": "75As", "quadrupole_coupling_size_MHz": 78.4, "highest_NQR_line_MHz": 39.2}}}, "ground_state": {"method": "r²SCAN", "program": "our DFT code", "energy_above_hull_meV_per_atom": 15, "magnetic_order": "none"}, "notes_on_the_results": {"notes": ["In 10²¹ V/m², Vzz comes out as −4.03 (asymmetry 0.41) at Pd1, −4.47 (asymmetry 0.13) at Pd2 and +3.37 (asymmetry 0.19) at Pd3. That isn't given as a value, since it's what is left of large parts that cancel, on which our codes have disagreed.", "By Löwdin's projections, As1's p orbital along the axis of Vzz holds 1.15 electrons, and the two across it 1.29 each on average; As3's p orbital along the axis of Vzz holds 1.28 electrons, and the two across it 1.31 each on average; As4's p orbital along the axis of Vzz holds 1.22 electrons, and the two across it 1.31 each on average. These counts move charge from anions to cations, so they compare only between sites with like neighbours, and to about 0.03 electron. In our tests an imbalance of under 0.2 electron followed the gradient poorly.", "At Hf1, Hf2, Ti and Ni, a coarser mesh of k-points may change the gradient by up to a quarter, or by 0.04 × 10²¹ V/m² where it is small.", "Where the asymmetry is near 1, Vzz's sign and axis say little."]}, "run_times": {"this_property": ["Our DFT code, r²SCAN single point with electric field gradients, 2 runs (11 atoms): 26 s (480 k-points) and 48 s (1,008 k-points) on 16 vCPUs (AMD EPYC).", "Our DFT code, r²SCAN single point (11 atoms, 480 k-points): 43 s on 16 vCPUs (AMD EPYC).", "Together these used 31 vCPU-minutes."]}}